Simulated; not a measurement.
{"material": "amorphous Al₇₅Hf₁₀Zr₁₀Si₅ oxide", "nominal_atomic_percent": {"Al": 28.57, "Hf": 3.81, "O": 61.9, "Si": 1.9, "Zr": 3.81}, "how_its_cells_were_made": "The learned potential PET-MAD-S 1.6 cooled 6 melts of about 98 atoms (starting temperature 3200 to 3500 K) at 70 to 76 K/ps, with its pressure corrected to DFT's, to 45% of their starting temperature, and then to 300 K in a few ps. VASP, in r²SCAN+rVV10 without spin, then relaxed each glass's atoms and volume at 0 K. Springs kept the hot anions from pairing. So fast a quench leaves more disorder than a real glass has, and the composition may really crystallise or unmix.", "cell": "Number 3 of 6. One cell's values scatter about the glass's.", "atoms_in_the_cell": {"Al": 28, "Hf": 4, "O": 60, "Si": 2, "Zr": 3}, "structure": {"method": "A learned potential's quench, last relaxed in r²SCAN+rVV10 by our DFT code.", "cubic_cell_side_angstrom": 10.259, "positions_angstrom": {"Al": [[7.89, 4.06, 9.39], [7.72, 9.86, 9.76], [8.98, 3.62, 3.93], [6.01, 1.61, 10.13], [0.46, 3.11, 9.12], [5.99, 4.77, 0.85], [9.77, 7.88, 0.7], [6.69, 7.72, 1.38], [0.39, 0.41, 10.04], [3.17, 5.71, 0.58], [3.27, 9.1, 4.46], [7.35, 4.66, 6.07], [3.21, 1.54, 0.26], [5.01, 0.03, 2.34], [3.45, 3.8, 9.04], [3.28, 4.34, 5.87], [9.01, 6.36, 3.87], [5.77, 0.54, 5.11], [0.91, 7.86, 5.45], [6.79, 7.26, 5.91], [7.53, 6.99, 8.76], [8.75, 1.14, 1.96], [9.87, 4.82, 1.53], [0.78, 10.22, 2.78], [6.49, 2.83, 3.39], [7.37, 1.82, 7.37], [0.25, 4.59, 6.07], [7.87, 8.99, 3.43]], "Hf": [[1.93, 7.37, 2.55], [4.78, 5.63, 3.62], [0.69, 6.3, 8.55], [3.1, 8.68, 9.42]], "O": [[1.71, 4.27, 5.2], [6.85, 8.28, 9.93], [2.64, 8.22, 6.04], [9.52, 4.04, 10.2], [4.81, 0.57, 0.71], [1.31, 1.37, 3.85], [7.44, 0.63, 0.92], [5.69, 6.37, 1.79], [4.46, 2.21, 9.25], [2.09, 2.79, 9.66], [0.79, 8.8, 1.64], [4.45, 4.71, 10.23], [8.56, 5.15, 2.7], [2.15, 0.16, 10.09], [2.82, 5.3, 2.29], [0.16, 1.09, 1.41], [6.75, 3.19, 0.16], [0.32, 3.79, 2.77], [4.03, 3.81, 4.36], [9.86, 2.88, 5.37], [5.86, 1.6, 6.49], [9.95, 9.18, 5.92], [8.04, 7.63, 4.6], [0.47, 6.34, 1.16], [7.7, 8.49, 7.3], [9.98, 1.58, 8.95], [1.47, 9.06, 4.1], [3.47, 9.72, 2.8], [3.09, 2.34, 1.81], [9.18, 10.18, 3.24], [9.4, 9.4, 9.98], [8.16, 2.52, 2.77], [5.71, 4.06, 2.47], [6.26, 9.0, 2.57], [5.27, 8.09, 6.0], [3.6, 7.35, 3.74], [2.23, 5.3, 9.38], [5.74, 1.23, 3.48], [4.08, 0.17, 5.37], [6.33, 5.76, 4.91], [7.66, 3.54, 7.66], [6.95, 0.85, 8.78], [7.11, 5.58, 9.86], [8.65, 0.83, 6.7], [3.17, 7.45, 0.8], [3.91, 5.92, 5.95], [7.27, 9.83, 5.06], [0.44, 6.84, 3.96], [7.25, 3.33, 4.89], [7.23, 6.09, 7.21], [0.28, 4.27, 7.8], [8.99, 5.13, 5.23], [8.4, 7.82, 1.96], [1.36, 8.12, 8.83], [4.11, 9.96, 8.27], [0.59, 6.46, 6.57], [1.89, 1.26, 6.8], [3.6, 3.48, 7.31], [3.96, 7.27, 8.23], [9.22, 6.92, 9.36]], "Si": [[8.39, 9.53, 6.29], [3.95, 7.38, 6.63]], "Zr": [[2.23, 3.24, 3.24], [3.87, 1.27, 7.24], [0.4, 1.09, 5.65]]}}, "density": {"method": "The volume that VASP's r²SCAN+rVV10 gave after the learned potential's quench.", "known_error": "It was 4% from the measured density (root mean square) in 45 oxide glasses and dense films.", "g_per_cm3": 4.24}, "thermal_conductivity": {"method": "Calculated by the harmonic theory of Allen and Feldman, in r²SCAN+rVV10 without spin, by our plane-wave PAW DFT code. That relaxed the cell's atoms again at its volume, to 0.003 eV/Å, and found its force constants by perturbation theory, at 500 eV and Γ. They were interpolated to 4×4×4 wavevectors, with the long-ranged forces of the Born charges. A mode's diffusivity sums its couplings to the others by the heat flux, and we gave that sum's delta function a Gaussian's standard deviation of 1.5 meV, which is four spacings of the lower half of the modes. The modes have Bose–Einstein statistics, and the structure is frozen at every temperature. Anharmonicity, the long free paths of sound waves, any electrons' heat and a film's interfaces are left out.", "known_error": "It usually reads low, and it failed its check on films. For about 55 bulk oxide glasses at room temperature, it gave a median 0.8 of the measured value, and 0.65 to 1.1 for eight in ten. About a quarter of those were measured as diffusivities, which we multiplied by our own heat capacities. For 19 oxide and nitride films the median was 0.8 too, but that range was 0.5 to 1.6, and it predicted the changes between one laboratory's films no better than assuming none. In–Zn and In–Ga–Zn oxides read 0.45 to 0.75, and no oxide of Hf or Zr could be checked. Other temperatures are nearly unchecked, and the cold values can be much lower still, as Si₃N₄'s was at 100 K.", "at_300_k_w_per_m_k": 1.14, "along_x_y_and_z_at_300_k_w_per_m_k": [1.08, 1.25, 1.09], "by_temperature_w_per_m_k": {"100 K": 0.433, "150 K": 0.684, "200 K": 0.881, "250 K": 1.03, "300 K": 1.14, "400 K": 1.28, "500 K": 1.37, "600 K": 1.42}}, "dielectric_response": {"method": "Perturbation theory in r²SCAN+rVV10 by our DFT code, on a shifted 2×2×2 mesh, with the ions' part from the harmonic modes at Γ. One soft mode can dominate that part in a cell.", "known_error": "These weren't themselves checked against measurements. In 356 oxide cells both constants were a median 2% above those of a method in VASP, whose static constant erred by about 25% against measured oxides. That one was 1.6 to 1.8 times too high for five of nine films with much La or Zr, and only 0.4 to 0.6 of the four highest measured constants, those of Nb₂O₅, SrTa₂O₆, LaLuO₃ and a bismuth borate.", "electronic_dielectric_constant": 3.15, "static_dielectric_constant": 10.2, "mean_born_charges_e": {"Al": 2.84, "Hf": 4.57, "O": -1.97, "Si": 3.23, "Zr": 4.62}}, "run_times": ["r²SCAN+rVV10 relaxation, perturbation theory with a field and Allen–Feldman sums in our DFT code (97 atoms): 411 s on 16 vCPUs (AMD EPYC)."]}